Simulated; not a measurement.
{"formula": "Bi2Te3", "space_group": "R-3m", "property": "relaxed structure and ground state", "method": {"name": "r²SCAN+D4", "program": "dft", "in_general": "The crystal is relaxed with density functional theory in a plane-wave PAW code, using r²SCAN+D4, with spin. That is r²SCAN, a meta-GGA functional, with the D4 correction for dispersion forces. DFT starts from a learned potential's guess (PET-MAD or PET-OMat) where that lies near the starting structure, and from the starting structure too where the guess goes far. A few collinear magnetic orders are tried wherever a moment survives, and the relaxation keeps the starting symmetry unless such an order lowers it. All this is at 0 K, for perfectly ordered crystals, without zero-point energy, spin–orbit coupling or a Hubbard U. D4 adds an attraction between pairs of atoms, whose strength goes by their elements, their numbers of neighbours and their estimated charges, and a term for triples. For many elements the pairs' strength can change abruptly with the number of neighbours, which put steps of up to 40 meV per atom in the energies of their measured crystals as we scaled the cells. Such steps turned up with Be, Na, Mg, K, Ca, Cr, Mn, Fe, Co, Ni, Rb, Sr, Tc, Ru, Pd, In, Sn, Cs, Ba, Eu, Re, Os, Tl and Pb, though seldom with some of them. Smaller ones, of up to about 7 meV per atom, also turned up with some of the other elements, most often Mo and W.", "caveats": ["Spin–orbit coupling, which is left out, may narrow or close this gap. In our tests on 266 insulators with bismuth, pooled over methods from PBE and r²SCAN to hybrids and G₀W₀, it took 0.45 eV off the gap in the median, and up to 1.7."]}, "structure": {"cell": {"a": 4.4, "c": 31.706}, "sites": [["Bi", "6c", 0, 0, 0.3978], ["Te", "3a", 0, 0, 0], ["Te", "6c", 0, 0, 0.215]], "relaxed_in": "r²SCAN+D4", "starting_structure": "a measured one from the Crystallography Open Database", "before_relaxation": {"space_group": "R-3m", "cell": {"a": 4.395, "c": 30.44}, "sites": [["Bi", "6c", 0, 0, 0.4005], ["Te", "3a", 0, 0, 0], ["Te", "6c", 0, 0, 0.2097]]}}, "values": {"volume_Å3_per_atom": 35.44, "density_g_per_cm3": 7.5, "formation_energy_eV_per_atom": -0.272, "band_gap_eV": 0.76, "least_direct_gap_eV": 0.76, "magnetic_order": "none"}, "measured": ["Measured at an unlisted temperature: a = 4.395 Å and c = 30.440 Å (Feutelais et al., Materials Research Bulletin, 1993; COD 9012064). The relaxed volume is 4.4% larger. In the measured cell, the relaxed fractional coordinates put every atom within 0.17 Å of its measured place."], "notes_on_the_results": {"notes": ["Relaxed Bi₂Te₃: space group R-3m, 5 atoms in the primitive cell, 35.44 Å³ per atom, 7.50 g/cm³", "Neighbours: Bi has 6 Te (3 at 3.06 and 3 at 3.26 Å) [BiTe₆ octahedron, angles 85 to 92°]. Te1 has 6 Bi at 3.26 Å. Te2 has 3 Bi at 3.06 Å.", "The strongest bonds, judged by their lengths, form layers, and the shortest contact between those is Te–Te at 3.98 Å.", "DFT ends in this structure both from the starting structure and from a learned potential's guess.", "Formation energy: −0.272 eV per atom, from rhombohedral Bi (space group R-3m) and trigonal Te (space group P3_121).", "Magnetism: no moments survive from a start with parallel spins.", "Band gap (r²SCAN+D4): 0.76 eV, direct, at Γ. Spin–orbit coupling, which is left out, may narrow or close this gap. In our tests on 266 insulators with bismuth, pooled over methods from PBE and r²SCAN to hybrids and G₀W₀, it took 0.45 eV off the gap in the median, and up to 1.7."]}, "run_times": {"this_calculation": ["r²SCAN+D4 single point, 2 runs (5 atoms, spin-polarised): 8 s (50 k-points) and 12 s (64 k-points) on 4 vCPUs (Intel Xeon).", "r²SCAN+D4 relaxation, 5 runs (5 atoms): from 9 s (64 k-points, 4 steps) to 46 s (338 k-points, 8 steps) on 4 vCPUs (Intel Xeon), summing to 2.5 min.", "r²SCAN+D4 single point with band energies, 2 runs (5 atoms, 144 k-points): 5 s (bands at 23 k-points) and 14 s (bands at 94 k-points) on 4 vCPUs (Intel Xeon).", "Together these used 13 vCPU-minutes."]}}